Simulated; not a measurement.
{"title": "the dangling bond of (*Ge)(*GeH)₂Ge• taking Cl from Cl₂, on Ge(110), with one H on each top Ge atom", "sort": "a dangling bond's halogenation", "process": "chemical etching, by neutral molecules or atoms in a vacuum, with no ions, light or solvent", "equation": "(*Ge)(*GeH)₂Ge• + Cl₂(g) → (*Ge)(*GeH)₂GeCl + Cl(g)", "notation": "A star marks an atom that is bound to the rest of the solid, a dot a dangling bond, and (g) one molecule or atom in the gas.", "surface": "Ge(110), with one H on each top Ge atom. On the reacting Ge atom, H was taken off, which leaves a dangling bond.", "molecules": ["Cl₂, chlorine"], "series": [{"series": "A dangling bond takes a halogen from a molecule (the surface: Ge(110), with one H on each top Ge atom; the site: 1; the atom's end groups: none; the atom's bonds to the solid: 3)", "what_changes": "the etchant", "here": "Cl₂"}, {"series": "A dangling bond takes a halogen from a molecule (the etchant: Cl₂; the atom's end groups: none; the atom's bonds to the solid: 3)", "what_changes": "the surface and its site", "here": "Ge(110), with one H on each top Ge atom; site 1; (*Ge)(*GeH)₂Ge"}], "method": {"slab": "The slab was cut from the bulk crystal, with 5 atomic layers and an H-capped back. The lowest layer and its H are held. For this record DFT relaxed all but the 24 held atoms of the slab's 83 (Ge₆₀H₂₃), in a periodic cell of 12.00 by 11.31 Å at 90° (1.36 nm²) that is 27.5 Å high. The cell's sides and the held atoms' places were set beforehand, with our DFT code, another plane-wave PAW code.", "dft": "Plane-wave PAW DFT in VASP 6.6.1, with a cutoff of 500 eV, a 2×2 mesh of k-points shifted from Γ by 0.5 and 0.5 of a step, Gaussian smearing of 0.01 eV and a dipole correction. Each gas is one molecule in a box, at the same cutoff. The PAW datasets are VASP's Cl_h, Ge_GW, Ge_d and H_GW, whose projectors are applied in real space on slabs. Of an element's two, the one with the d shell as valence is for its atoms in the bonds that the search named, those that leave, those bound to N, O or F before the step, and a gas's. Structures were converged on r²SCAN+rVV10's own forces, to 0.03 eV/Å unless a doubt says otherwise, by our optimiser, in which a learned potential only chooses the next point. Each energy is then a single point from a fresh start, with its total moment held at a whole number. Where a closed shell on a slab had orbitals that polarise easily, or a narrow gap, a start with opposed moments was tried too, and a triplet if that won, if the gap was narrow or, in r²SCAN+rVV10, if one atom had filled and empty levels close together. A molecule with a small gap was tried at other total moments. Other methods began from r²SCAN+rVV10's moments, and on a slab kept an open shell's total. The lowest state is given, and that search can miss a lower one. The values in HSE06-D3(BJ), rev-vdW-DF2 and RPBE are such single points on r²SCAN+rVV10's structures, and not those methods' own minima or saddles. RPBE has no dispersion term, so can put a state that dispersion binds, as it does a large adsorbed molecule, far too high. Short launches in RPBE start each run, seed its spins, and print the charges of r²SCAN+rVV10's orbitals, which they then hold still. Their energies and forces, of which VASP can warn, aren't used. HSE06's exact exchange is on VASP's coarser grid (PRECFOCK = Fast), which by an estimate puts about 1% of such cases off by 0.02 to 0.05 eV, or over 10% of a small value.", "search": "Paths were searched with the potential PET-MAD (PET-MAD-S 1.6, learned from r²SCAN without spin), with D3(BJ) added. From 1 choice of reacting atoms it relaxed 144 poses with the bonds half made, tried to climb from 24 of them to saddles, and drove the bonds from 10 other starts, and found 10 paths, repeats included. One of the lowest paths was then tried in DFT. A lower path, or another reaction altogether, may exist. Any barrier between the gas and the path's start wasn't searched for in DFT. Beside those counts, a second search from 40 new starts, with another learned potential, offered DFT two further paths. The lowest product was also sought by a second search, from new starts.", "clusters": "A value “on a cluster” is the slab's in HSE06-D3(BJ), plus the named method's less HSE06-D3(BJ)'s on H19Cl2Ge12, which is cut from each structure around the reacting atoms, with H on its 16 cut bonds. A gas is its own cluster. Those runs are PySCF's, all-electron and scalar-relativistic (X2C), with density fitting and no counterpoise correction. The functionals are in x2c-TZVPPall with added diffuse functions, and the VV10 and rVV10 terms are evaluated on densities that were converged without them. Whatever the cluster leaves out, such as most of a molecule's binding by dispersion, stays the hybrid's. As a test of the cut, the change from r²SCAN+rVV10 to HSE06-D3(BJ) in the reaction energy differs by 0.00 eV between cluster and slab, or 0% of that value. In six steps of deposition, ωB97M-V's values on a cluster lay a mean 0.07 eV (6%) from its values on the whole slab in our DFT code, mostly binding more, and 0.19 eV (25%) for one adsorption.", "zero_point_terms": "They are harmonic, from the vibrations of 8 atoms at and around the reacting bonds, with all the others held. DFT's are from central differences of 0.03 Å, which soften the turning of an X–H, so that a free H₂'s or HF's reads up to about 200i cm⁻¹. "}, "known_errors": ["For five abstractions of H from silanes and germane by H or Br atoms in the gas, whose measured activation energies are 0.03 to 0.22 eV, r²SCAN+rVV10 and HSE06-D3(BJ) gave no barrier, and CCSD(T) on r²SCAN+rVV10's paths was 67% too low, so all missed our mark. These checks, and any counts of repeated searches, are from calculations in our DFT code, another code. The quickest 26 of 28 steps that were searched afresh in both codes had the same sort of outcome, though in one a search found only a part of the path. Their r²SCAN+rVV10 barriers and other energies differed by a mean 0.018 eV (under 2%), and by at most 0.05 eV but for two reaction energies (0.13 and 0.28 eV), whose searches probably found different products. The other 2 weren't compared.", "In a random 44 steps with a whole barrier, a harder search from another seed moved that by a mean 0.04 eV (3%), and lowered no highest saddle by over 0.05 eV, but in two it found only a barrier 0.3 or 0.5 eV (5 or 48%) higher. Of eight with a partial or stray path, it lowered one by 1.05 eV (75% of those barriers' mean). Of 11 with no barrier, it gave a saddle in one. ", "Energies are electronic ones, extrapolated to no smearing, with no zero-point, thermal or entropy terms and no spin–orbit coupling. They hold for this slab and coverage, and the slab's size wasn't varied for this case."], "doubts": ["Semilocal DFT spreads an unpaired electron too widely, which usually lowers a radical's barriers, and can remove them.", "Spin–orbit coupling is left out. It would lower the freed halogen atom, so the reaction energy is too high, and more so for Br than for Cl.", "Some of these results are doubtful; see the notes after them."], "reacting_bonds": {"mechanism_searched": "The reacting Ge atom takes Cl from the molecule, whose rest leaves as a radical.", "site_and_mechanism": "directly", "bonds_to_form": ["Ge49–Cl84"], "bonds_to_break": ["Cl84–Cl85"]}, "outcome": "No barrier was found along this path. DFT followed it downhill to the reacted state. It starts 0.12 eV below the reactants apart, with the gas's nearest atom 3.6 Å from one of the surface's. The gas can also stay whole, as the adsorbed complex, and the barrier from that is unknown. The step's largest rise is from the path's end to the products apart.", "values": [{"quantity": "barrier from the path's start to its end", "definition": "No saddle was found, in r²SCAN+rVV10. The other methods didn't test that.", "eV": {"r²SCAN+rVV10": 0.0}}, {"quantity": "largest rise, with further reactions", "definition": "Each method's own largest rise from one state to a later one, between the reactants and the products, among the states that it calculated. In r²SCAN+rVV10 it's from the path's end to the products apart. It isn't that of the equation as written, since other bonds have changed too (in the path's end, Ge55–Cl85 formed, and Ge38–Ge55 parted).", "eV": {"r²SCAN+rVV10": 1.55, "HSE06-D3(BJ)": 1.48, "rev-vdW-DF2": 1.69, "RPBE": 1.39, "ωB97M-V on a cluster": 1.47}, "agreement": "The slab's 3 methods with dispersion span 0.21 eV, or 14% of r²SCAN+rVV10's value.", "zero_point_term_to_add_eV": {"r²SCAN+rVV10": -0.03}}, {"quantity": "adsorption energy", "definition": "The energy of the adsorbed complex less that of the reactants apart. It's negative where the gas binds, before it reacts. Only places near the reacting sites were searched.", "eV": {"r²SCAN+rVV10": -0.26, "HSE06-D3(BJ)": -0.24, "rev-vdW-DF2": -0.3, "RPBE": 0.05, "ωB97M-V on a cluster": -0.23}, "agreement": "The slab's 3 methods with dispersion agree on the sign, and span 0.06 eV, or 23% of r²SCAN+rVV10's value. RPBE, without dispersion, has the opposite sign to r²SCAN+rVV10.", "zero_point_term_to_add_eV": {"r²SCAN+rVV10": 0.01}}, {"quantity": "reaction energy", "definition": "The energy of the products apart less that of the reactants apart. It's negative where the step releases energy. The surface after was relaxed from this path's end, and may not be in its lowest form.", "eV": {"r²SCAN+rVV10": -1.24, "HSE06-D3(BJ)": -1.24, "rev-vdW-DF2": -0.94, "RPBE": -0.74, "ωB97M-V on a cluster": -1.3}, "agreement": "The slab's 3 methods with dispersion agree on the sign, and span 0.30 eV, or 24% of r²SCAN+rVV10's value. RPBE, without dispersion, has the same sign as r²SCAN+rVV10.", "zero_point_term_to_add_eV": {"r²SCAN+rVV10": 0.0}}, {"quantity": "reaction energy before anything leaves, with further reactions", "definition": "The energy of the path's end less that of the reactants apart. It isn't that of the equation as written, since other bonds have changed too (in the path's end, Ge55–Cl85 formed, and Ge38–Ge55 parted).", "eV": {"r²SCAN+rVV10": -2.79, "HSE06-D3(BJ)": -2.72, "rev-vdW-DF2": -2.63, "RPBE": -2.13, "ωB97M-V on a cluster": -2.77}, "agreement": "The slab's 3 methods with dispersion agree on the sign, and span 0.16 eV, or 6% of r²SCAN+rVV10's value. RPBE, without dispersion, has the same sign as r²SCAN+rVV10.", "zero_point_term_to_add_eV": {"r²SCAN+rVV10": 0.03}}, {"quantity": "desorption energy of what leaves, with further reactions", "definition": "The energy of the products apart less that of the path's end. It includes the surface's relaxation afterwards, and no barrier to it was searched for. It isn't that of the equation as written, since other bonds have changed too (in the path's end, Ge55–Cl85 formed, and Ge38–Ge55 parted).", "eV": {"r²SCAN+rVV10": 1.55, "HSE06-D3(BJ)": 1.48, "rev-vdW-DF2": 1.69, "RPBE": 1.39, "ωB97M-V on a cluster": 1.47}, "agreement": "The slab's 3 methods with dispersion agree on the sign, and span 0.21 eV, or 14% of r²SCAN+rVV10's value. RPBE, without dispersion, has the same sign as r²SCAN+rVV10.", "zero_point_term_to_add_eV": {"r²SCAN+rVV10": -0.03}}], "notes": ["A separate search over sites and conformers found no product of this equation alone that lies more than 0.05 eV below this path's."], "states": {"about": "All of these are r²SCAN+rVV10's, unless a key names another method. An atom's number is its place in the cell, and a bonded neighbour is any atom within about 1.3 times the sum of the covalent radii, which at a saddle can be a mere contact. Energies count from the surface before the step, with any arriving gas far away. Stiff vibrations are the harmonic ones above 1300 cm⁻¹, of the atoms around the reacting bonds alone. An atom's moment is that within its Voronoi cell. A slab's gap and edges are those of the whole thin slab at its k-points, surface states and underside included, so they aren't the material's own. Those points omit Γ, so they can overstate even the slab's gap, and serve only to compare states. Where a molecule has no bound empty level, its LUMO is a state of its box. The dipole is the whole cell's, and is positive where its positive end is on top. Bader's charges are left out where their basins were doubtful, and on a slab with covalent bonds between like atoms, where their signs can mislead. Hirshfeld's are on another scale, and are usually several times smaller. ", "in_order": [{"state": "the surface before the step", "is": "a minimum", "stiff_vibrations_per_cm": [2063, 2066], "bonded_neighbours_Å": {"Ge49": "Ge57 2.43, Ge55 2.43, Ge45 2.44"}, "hirshfeld_charges_e": {"Ge49": 0.01}, "moments_muB": {"cell": 1.0, "Ge49": 0.57}, "gap_eV": {"r²SCAN+rVV10": 0.81, "HSE06-D3(BJ)": 1.14}, "band_edges_from_the_vacuum_eV": {"r²SCAN+rVV10": {"highest_filled": -4.88, "lowest_empty": -4.07}, "HSE06-D3(BJ)": {"highest_filled": -5.04, "lowest_empty": -3.9}}, "dipole_e_Å": -0.03}, {"state": "the arriving gas", "is": "a molecule of Cl₂", "lengths_Å": {"Cl84–Cl85": 1.99}, "bonded_neighbours_Å": {"Cl84": "Cl85 1.99", "Cl85": "Cl84 1.99"}, "hirshfeld_charges_e": {"Cl84": 0.0, "Cl85": 0.0}, "homo_lumo_gap_eV": {"r²SCAN+rVV10": 3.5, "HSE06-D3(BJ)": 4.8}}, {"state": "the adsorbed complex", "is": "a minimum off the path, the lowest that was found with the gas whole, which may lie at another site", "energy_eV": -0.26, "lengths_Å": {"Cl84–Cl85": 2.05, "Cl85–H83": 2.06, "Cl85–Ge60": 3.29}, "stiff_vibrations_per_cm": [2067, 2071], "bonded_neighbours_Å": {"Ge60": "H83 1.58, Ge52 2.43, Ge54 2.43, Ge41 2.44", "H83": "Ge60 1.58", "Cl84": "Cl85 2.05", "Cl85": "Cl84 2.05"}, "hirshfeld_charges_e": {"Ge60": 0.06, "H83": -0.07, "Cl84": -0.06, "Cl85": 0.03}, "moments_muB": {"cell": 1.0, "Ge49": 0.57}, "gap_eV": {"r²SCAN+rVV10": 0.82, "HSE06-D3(BJ)": 1.15}, "dipole_e_Å": -0.29}, {"state": "the path's start", "is": "no minimum, but the point from which DFT's free relaxation began, as the potential's search placed it", "energy_eV": -0.12, "lengths_Å": {"Ge49–Cl84": 4.19, "Cl84–Cl85": 1.99}}, {"state": "the path's end", "is": "a minimum", "energy_eV": -2.79, "lengths_Å": {"Ge49–Cl84": 2.2, "Cl84–Cl85": 3.55}, "stiff_vibrations_per_cm": [2077, 2079], "bonded_neighbours_Å": {"Ge49": "Cl84 2.20, Ge57 2.44, Ge45 2.46, Ge55 2.47", "Cl84": "Ge49 2.20", "Cl85": "Ge55 2.19"}, "hirshfeld_charges_e": {"Ge49": 0.1, "Cl84": -0.12, "Cl85": -0.17}, "moments_muB": {"cell": 1.0, "Ge38": 0.5}, "gap_eV": {"r²SCAN+rVV10": 0.73, "HSE06-D3(BJ)": 1.06}, "dipole_e_Å": -0.48, "other_bonds_since_the_reactants": "Ge55–Cl85 formed, and Ge38–Ge55 parted"}, {"state": "the surface after the step", "is": "a minimum", "lengths_Å": {"Ge49–Cl84": 2.21}, "stiff_vibrations_per_cm": [2072, 2075], "bonded_neighbours_Å": {"Ge49": "Cl84 2.21, Ge57 2.43, Ge55 2.43, Ge45 2.44", "Cl84": "Ge49 2.21"}, "hirshfeld_charges_e": {"Ge49": 0.1, "Cl84": -0.14}, "gap_eV": {"r²SCAN+rVV10": 2.13, "HSE06-D3(BJ)": 2.47}, "band_edges_from_the_vacuum_eV": {"r²SCAN+rVV10": {"highest_filled": -5.2, "lowest_empty": -3.07}, "HSE06-D3(BJ)": {"highest_filled": -5.38, "lowest_empty": -2.91}}, "dipole_e_Å": -0.19}, {"state": "the leaving gas", "is": "an atom of Cl", "bonded_neighbours_Å": {"Cl85": "none"}, "hirshfeld_charges_e": {"Cl85": 0.0}, "moments_muB": {"molecule": 1.0, "Cl85": 1.0}}]}, "structures": {"about": "Positions in Å of the reacting groups and the atoms that hold them, with the vacuum along +z. The minima and saddles are r²SCAN+rVV10's. The slab is periodic in its plane, so two bonded atoms may be printed a cell apart.", "the path's start": "Ge45 6.00 0.01 13.26; Ge49 6.00 1.38 15.28; Ge55 4.02 2.79 15.24; Ge57 7.98 2.80 15.23; Cl84 5.51 0.98 19.42; Cl85 3.55 1.25 19.62", "the path's end": "Ge45 5.97 0.02 13.25; Ge49 6.00 1.46 15.25; Ge55 3.90 2.43 16.10; Ge57 7.99 2.88 15.22; Cl84 6.43 0.01 16.85; Cl85 3.87 2.02 18.25"}, "notes_on_the_results": {"doubts": ["By the path's end, Ge55–Cl85 formed, and Ge38–Ge55 parted too. The equation doesn't show that, and the energies include it."]}, "run_times": ["search for the step's paths with the learned potential PET-MAD and D3(BJ) (85 atoms): 1,018 s on 16 vCPUs (Intel Xeon).", "starts for a second search with the learned potential PET-MAD and D3(BJ) (85 atoms): 176 s on 8 vCPUs (Intel Xeon).", "searches for saddles and their ends with a learned potential, and not DFT (85 atoms): 167 s on one shared H100.", "single points on a second search's paths with the learned potential PET-MAD and D3(BJ) (85 atoms): 70 s on 4 vCPUs (AMD EPYC).", "search for the lowest product with the learned potential PET-MAD and D3(BJ) (85 atoms): 70 s on 16 vCPUs (Intel Xeon).", "first guesses at the step's saddles with the learned potential PET-MAD and D3(BJ) (85 atoms): 338 s on 16 vCPUs (AMD EPYC).", "relaxations with a learned potential, and not DFT (84 atoms): 14 s on one shared H100.", "checks of the proposed structures with the learned potential PET-MAD and D3(BJ) (85 atoms): 23 s on 8 vCPUs (AMD EPYC).", "single points of a molecule or a capped cluster in HSE06-D3(BJ), ωB97M-V, r²SCAN+rVV10, in a triple-zeta basis, in PySCF, 4 runs (31 to 33 atoms): 480 to 2,805 s each on 32 vCPUs (AMD EPYC, Intel Xeon).", "single points of a molecule or a capped cluster in HSE06-D3(BJ), ωB97M-V, r²SCAN+rVV10, in a triple-zeta basis, in PySCF, 2 runs (1 to 2 atoms): 7 to 11 s each on 8 vCPUs (AMD EPYC, Intel Xeon)."]}